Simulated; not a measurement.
{"formula": "Cs2InCrF6", "space_group": "Fm-3m", "property": "magnetic ground state among collinear orders", "method": {"name": "r²SCAN+U (U = 1 eV on Cr)", "program": "dft", "known_error": "On oxides and halides with a U in our tests, it told rightly whether a magnet has a net moment or is an antiferromagnet in 158 of 184, missed measured ordered moments by 0.3 μB on average, and gave an order to 10 of 11 that really have none. Its competing phases and elements may have used any of our builds. Put on one zero, their energies agreed within 0.13 meV per atom in nine of ten, but about one magnetic run in fifty ended in another state."}, "notes": ["The moments are spins alone, and a site's is that within a sphere whose radius is about 0.4 of its atom's shortest bond.", "In our tests on five chlorides and bromides, the gap in r²SCAN with a U was up to 1.5 eV too narrow. We have tested no fluoride, whose gap may be several eV too narrow."], "caution": "Some of these results are doubtful; see the notes after them.", "structure": {"cell": {"a": 9.116}, "sites": [["Cs", "8c", 0.25, 0.25, 0.25], ["In", "4a", 0, 0, 0], ["Cr", "4b", 0.5, 0.5, 0.5], ["F", "24e", 0.2886, 0, 0]], "relaxed_in": "r²SCAN+U (U = 1 eV on Cr)", "starting_structure": "a calculated one from the Alexandria database"}, "values": {"magnetic_order": "antiferromagnetic", "kind_of_order_is_decided_in_this_method": true, "net_moment_μB_per_formula_unit": 0.0, "site_moments_μB": {"Cr": [2.43, -2.43]}, "list_of_orders": [{"order": "the ground state's order (spins opposed in half of the Cr–Cr pairs at 6.45 Å)", "energy_meV_per_magnetic_atom": -0.9}, {"order": "spins opposed in 2/3 of the Cr–Cr pairs at 6.45 Å", "energy_meV_per_magnetic_atom": -0.5}, {"order": "parallel spins", "energy_meV_per_magnetic_atom": 0}, {"order": "no moments", "energy_meV_per_magnetic_atom": 3901}]}, "ground_state": {"method": "r²SCAN+U", "program": "dft", "energy_above_hull_meV_per_atom": 25}, "notes_on_the_results": {"notes": ["By their coarse meshes of k-points, the list's energies can be several meV off.", "The lowest orders that were compared lie within 1 meV per magnetic atom of each other, so in this method the crystal would order only below about 10 K, if at all, unless other pairs of spins couple more strongly.", "Spins are opposed in half of the Cr–Cr pairs at 6.45 Å and in all at 9.12 Å. The spins form alternating (111) layers, 5.3 Å apart. With its spins parallel, the net moment is 3.00 μB per formula unit, which counts the spin outside the spheres too.", "This is the lowest state found from four collinear starts. The list's distances and energies, per Cr, are from rougher runs with fewer k-points, on the structure relaxed from parallel spins. With the full k-points, and relaxed only where that promised a gain, this state lies 0.9 meV per Cr below parallel spins. Relaxing this order promised next to no gain, so its structure is the one to which the parallel start relaxed. In the list, the state at +3901 is a metal."]}}